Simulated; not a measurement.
{"formula": "FeTiWO6", "space_group": "P4_2nm", "property": "band gap", "method": {"name": "HSE06, without phonons or spin–orbit coupling, but for the values that name the coupling", "program": "dft", "known_error": "In our tests on 44 magnetic insulators of 3d metals, HSE06 missed the measured gap, mostly an edge of absorption, by 0.7 eV on average, and was usually too wide."}, "notes": ["Those differ slightly, which adds to the error of any difference between the runs, and can by itself fail a check.", "Whether the gap is direct is judged in the zone of the magnetic cell, which is twice as large as the crystal's primitive cell and folds its bands.", "That is with the moments along c, and is only an estimate, since a magnet's band edges may be other states in the two methods.", "The remaining notes are on the crystal's structure and ground state.", "r²SCAN+U can choose the wrong magnetic order, or give one to a crystal that really has none."], "structure": {"cell": {"a": 4.691, "c": 8.964}, "sites": [["Fe", "2a", 0, 0, 0], ["Ti", "2a", 0, 0, 0.3294], ["W", "2a", 0, 0, 0.6687], ["O", "4c", 0.1867, 0.1867, 0.5022], ["O", "4c", 0.2066, 0.2066, 0.8152], ["O", "4c", 0.2109, 0.2109, 0.1779]], "relaxed_in": "r²SCAN+U (U = 2.5 eV on Fe, 1.4 eV on Ti and 3 eV on W)", "starting_structure": "a calculated one from the Alexandria database"}, "values": {"band_gap_eV": 1.58, "gap_type": "indirect", "least_direct_gap_eV": 1.62, "band_gap_with_spin_orbit_eV": 1.53, "sizes_of_the_largest_moments_within_atomic_spheres_μB": {"Fe": 3.5}}, "ground_state": {"method": "r²SCAN+U", "program": "dft", "energy_above_hull_meV_per_atom": 33, "band_gap_eV": 1.25, "band_gap_with_spin_orbit_eV": 1.2, "magnetic_order": "antiferromagnetic"}, "notes_on_the_results": {"notes": ["The gap with spin–orbit coupling is HSE06's, less the 0.05 eV that the coupling takes from the gap in r²SCAN+U on this structure."]}, "run_times": {"this_property": ["HSE06 single point with band energies (36 atoms, 45 k-points, bands at 10 k-points, spin-polarised): 3.1 min on 32 vCPUs (AMD EPYC).", "PBEsol+U single point, 2 runs (36 atoms, 12 k-points, spin-polarised): 23 to 28 s each on 4 vCPUs (AMD EPYC).", "PBEsol+U search for the lowest filling of the orbitals (36 atoms, 12 k-points, spin-polarised, light settings): 3.2 min on 4 vCPUs (AMD EPYC).", "HSE06 single point with band energies (36 atoms, 45 k-points, bands at 10 k-points, spin-polarised): 14 min on 32 vCPUs (AMD EPYC).", "Together these used 9.3 vCPU-hours."]}}